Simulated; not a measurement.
{"formula": "TiTa2C3", "space_group": "Immm", "property": "electric field gradients and quadrupole couplings", "method": {"name": "r²SCAN", "program": "dft", "known_error": "In our tests on 74 crystals, 83 quadrupole couplings of various elements lay typically 10% from the measured ones, and within 25% four times in five, though small ones can be far off."}, "notes": ["The gradients are for atoms at rest. Vzz is the tensor's principal value of largest size. A coupling is the size of eQVzz/h, for the isotope's tabulated quadrupole moment Q (Stone, IAEA, INDC(NDS)-0833, 2021). A site's number counts its element's sites in the structure's order.", "Spin–orbit coupling is left out, which can move the gradients at and beside Ta. In our tests it moved some heavy elements' by next to nothing, and Bi's in Bi₂Se₃ by over half."], "caution": "Some of these results are doubtful; see the notes after them.", "structure": {"cell": {"a": 3.129, "b": 4.416, "c": 9.382}, "sites": [["Ti", "2a", 0, 0, 0], ["Ta", "4i", 0, 0, 0.3353], ["C", "2d", 0.5, 0, 0.5], ["C", "4j", 0.5, 0, 0.1646]], "relaxed_in": "r²SCAN", "starting_structure": "a calculated one from the Alexandria database"}, "values": {"sites": {"Ti": {"Vzz_1e21_V_per_m2": -0.4, "asymmetry": 0.98, "isotope": "49Ti", "quadrupole_coupling_size_MHz": 2.36, "highest_NQR_line_MHz": 0.454}, "Ta": {"Vzz_1e21_V_per_m2": -1.64, "asymmetry": 0.98, "isotope": "181Ta", "quadrupole_coupling_size_MHz": 125, "highest_NQR_line_MHz": 24.1}, "C1": {"Vzz_1e21_V_per_m2": 0.45, "asymmetry": 0.02}, "C2": {"Vzz_1e21_V_per_m2": -0.3, "asymmetry": 0.1}}}, "ground_state": {"method": "r²SCAN", "program": "dft", "energy_above_hull_meV_per_atom": 0, "magnetic_order": "none"}, "notes_on_the_results": {"notes": ["At Ti, a coarser mesh of k-points changes the gradient by 6%.", "At Ta, C1 and C2, a coarser mesh of k-points may change the gradient by up to a quarter, or by 0.04 × 10²¹ V/m² where it is small.", "Where the asymmetry is near 1, Vzz's sign and axis say little."]}, "run_times": {"this_property": ["r²SCAN single point with electric field gradients (6 atoms, 6,561 k-points): 12 s on 16 vCPUs (AMD EPYC).", "r²SCAN single point with electric field gradients (6 atoms, 3,000 k-points): 15 s on 4 vCPUs (AMD EPYC).", "Together these used 4.2 vCPU-minutes."]}}